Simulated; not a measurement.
{"formula": "CaCu4As3", "space_group": "P4/mmm", "property": "plasma frequency and Fermi velocity", "method": {"name": "r²SCAN", "program": "The DFT code and BoltzTraP2 26.3.1", "known_error": "In our tests on 28 metals, its plasma frequencies missed the measured ones by 13% in the median and were mostly too high, most of all in the magnets Fe and FeSn, at 1.7 and 2.6 times the measured."}, "notes": ["BoltzTraP2 interpolated the bands from 369 irreducible k-points. The sums over the Fermi surface are at 300 K, without spin–orbit coupling. The plasma frequency is Drude's, unscreened. All electrons are taken to have one mean free path λ, which isn't calculated. Correlations that make electrons heavier are left out."], "structure": {"cell": {"a": 4.112, "c": 7.889}, "sites": [["Ca", "1a", 0, 0, 0], ["Cu", "4i", 0, 0.5, 0.3244], ["As", "1b", 0, 0, 0.5], ["As", "2h", 0.5, 0.5, 0.16]], "relaxed_in": "r²SCAN", "starting_structure": "a calculated one from the Alexandria database"}, "values": {"plasma_frequency_eV": 3.88, "rms_fermi_velocity_1e5_m_per_s": 6.16, "resistivity_times_mean_free_path_1e-16_ohm_m2": 21.1, "lowest_plasma_frequency_eV": 3.84, "highest_plasma_frequency_eV": 3.98, "resistivity_times_mean_free_path_along_best_axis_1e-16_ohm_m2": 19.8, "resistivity_times_mean_free_path_along_worst_axis_1e-16_ohm_m2": 21.8}, "ground_state": {"method": "r²SCAN", "program": "dft", "energy_above_hull_meV_per_atom": 18, "magnetic_order": "none"}, "notes_on_the_results": {"notes": ["The plasma frequency is 3.84 eV in the ab plane and 3.98 along c, with a root mean square of 3.88. On their own k-mesh, these sums have 0.25 states per eV and atom at the Fermi level.", "The resistivity times λ is 21.8 × 10⁻¹⁶ Ω m² in the ab plane and 19.8 along c, with a harmonic mean of 21.1."]}, "run_times": {"this_property": ["r²SCAN single point with band energies, 2 runs (8 atoms, 384 k-points): 17 s (bands at 65 k-points) and 21 s (bands at 160 k-points) on 4 vCPUs (Intel Xeon).", "r²SCAN single point with band energies, 3 runs (8 atoms, 384 k-points): from 9 s to 12 s (both of those: bands at 320 k-points) on 16 vCPUs (AMD EPYC), summing to 33 s.", "BoltzTraP2, band interpolation and Boltzmann transport, 3 runs (8 atoms, 4 bands): from 5 s (65 irreducible k-points) to 5 s (369 irreducible k-points) on 4 vCPUs (AMD EPYC), summing to 15 s.", "Together these used 12 vCPU-minutes."]}}